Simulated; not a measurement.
{"formula": "AcCoIO6", "space_group": "P312", "property": "relaxed structure and formation energy", "method": {"name": "r²SCAN", "program": "our DFT code", "known_error": "On oxides and halides in our tests, it missed measured formation enthalpies by 0.07 eV per atom and volumes by 1% on average."}, "notes": ["The values with spin–orbit coupling rest on a further run, with no atom moved and the spins started along c. All the others leave it out. In our tests on six compounds, our DFT code and VASP differed by 0.01 eV per atom on average in the coupling's effect on the formation energy.", "The hull is built from a list of measured and predicted phases of these elements, in the same method. Most of those were relaxed by a learned potential and then loosely by DFT, which in a few left the potential's cell as it was.", "In our tests the cohesive energies of 22 transition metals missed by 0.4 eV per atom on average, and a compound carries its elements' errors in proportion.", "Our list of phases has no other structure of this formula, so none was compared.", "Actinium has no stable isotope, so this crystal is radioactive.", "Its gap is called direct or indirect in the zone of the magnetic cell, which is 4 times as large as the crystal's primitive cell and folds its bands.", "r²SCAN can choose the wrong magnetic order, or give one to a crystal that really has none."], "caution": "Some of these results are doubtful; see the notes after them.", "structure": {"cell": {"a": 5.275, "c": 5.319}, "sites": [["Co", "1a", 0, 0, 0], ["Ac", "1d", "1/3", "2/3", 0.5], ["I", "1e", "2/3", "1/3", 0], ["O", "6l", 0.3599, 0.0553, 0.7958]], "relaxed_in": "r²SCAN", "before_relaxation": {"source": "a calculated one from the Alexandria database", "space_group": "P312", "cell": {"a": 5.215, "c": 5.451}, "sites": [["Co", "1a", 0, 0, 0], ["Ac", "1d", "1/3", "2/3", 0.5], ["I", "1e", "2/3", "1/3", 0], ["O", "6l", 0.3206, 0.0358, 0.7954]]}}, "values": {"formation_energy_eV_per_atom": -1.599, "energy_above_hull_meV_per_atom": 22, "cohesive_energy_eV_per_atom": 4.55, "band_gap_eV": 1.27, "gap_is_direct": true, "least_direct_gap_eV": 1.27, "density_g_per_cm3": 6.59, "volume_Å3_per_atom": 14.24, "magnetic_order": "antiferromagnetic", "kind_of_order_is_decided_in_this_method": true, "net_moment_μB_per_formula_unit": 0.0, "formation_energy_with_spin_orbit_eV_per_atom": -1.587, "band_gap_with_spin_orbit_eV": 1.28, "dimensions_of_bonding": 3, "is_polar": false, "nearest_neighbours_Å": {"I–O": 1.89, "Co–O": 2.08, "Ac–O": 2.53}, "neighbours": {"Co": "6 O at 2.08 Å [CoO₆ octahedron, angles 75 to 96°]", "Ac": "6 O at 2.53 Å [AcO₆ octahedron, angles 85 to 98°]", "I": "6 O at 1.89 Å [IO₆ octahedron, angles 84 to 96°]", "O": "1 I at 1.89 Å, 1 Co at 2.08 Å (I–O–Co 100°) and 1 Ac at 2.53 Å"}, "lowest_mixture_of_other_formulas": [{"formula": "Ac(IO3)3", "space_group": "P2_1/c", "share_of_atoms": 0.394, "formation_energy_eV_per_atom": -1.081, "structure_is_by_analogy": true}, {"formula": "Ac4Co6O19", "space_group": "I23", "share_of_atoms": 0.366, "formation_energy_eV_per_atom": -2.053, "structure_is_by_analogy": true}, {"formula": "Ac3I2O10", "space_group": "I4/mmm", "share_of_atoms": 0.151, "formation_energy_eV_per_atom": -2.149, "structure_is_by_analogy": true}, {"formula": "Co2O3", "space_group": "R-3c", "share_of_atoms": 0.088, "formation_energy_eV_per_atom": -1.325, "structure_is_by_analogy": true}], "energy_above_that_mixture_meV_per_atom": 22}, "notes_on_the_results": {"notes": ["DFT reaches this structure both by itself and after a learned potential has taken the relaxation's first steps. No distortion of lower symmetry was looked for, except any that an order of spins or orbitals brings, so the crystal may be unstable against one.", "Through its 6 O, Co shares edges with 3 I, and corners with 6 Ac. Through its 6 O, Ac shares corners with 6 Co and 6 I. Through its 6 O, I shares edges with 3 Co, and corners with 6 Ac.", "The formation energy is relative to ferromagnetic fcc Co (lower in r²SCAN than its usual form), fcc Ac, solid I₂ and O₂ molecules.", "In its magnetic order, a distortion strains the crystal by up to 0.4% and shifts atoms by up to 0.02 Å, which is averaged out in the structure that is given. Before that averaging, Co has 6 O (2 at 2.06, 2 at 2.08 and 2 at 2.09 Å).", "Without a U, the gap in r²SCAN of a compound with moments on an open d shell can be several times too narrow."]}, "run_times": {"relaxation_and_ground_state": ["The learned potential PET-OMat, first guess at the structure, which DFT may not use (9 atoms): 6 s on 4 vCPUs (AMD EPYC).", "Our DFT code, r²SCAN single point, 10 runs: from 18 s (9 atoms, 150 k-points, light settings) to 75 s (9 atoms, 5×5×5 k-mesh, spin-polarised, light settings) on 4 vCPUs (Intel Xeon), summing to 7.7 min.", "Our DFT code, r²SCAN single point, 11 runs (spin-polarised): from 15 s (18 atoms, 96 k-points, light settings) to 6.8 min (36 atoms, 96 k-points) on 16 vCPUs, summing to 22 min.", "Our DFT code, r²SCAN relaxation, 6 runs (spin-polarised): from 2.0 min (9 atoms, 72 k-points, 13 steps) to 32 min (36 atoms, 24 k-points, 7 steps) on 16 vCPUs (Intel Xeon), summing to 65 min.", "Our DFT code, r²SCAN relaxation (9 atoms, 5×5×5 k-mesh, spin-polarised, 7 steps): 4.2 min on 4 vCPUs (Intel Xeon).", "Our DFT code, r²SCAN relaxation, with its SCF unconverged, 2 runs (36 atoms, spin-polarised): 5.9 min (24 k-points) and 9.2 min (18 k-points, 5 steps) on 16 vCPUs (Intel Xeon).", "Our DFT code, r²SCAN single point with band energies, 3 runs (36 atoms, spin-polarised): from 1.8 min (15 k-points, bands at 10 k-points) to 8.2 min (96 k-points, bands at 42 k-points) on 16 vCPUs (Intel Xeon), summing to 14 min.", "Our DFT code, r²SCAN+SOC single point with band energies (36 atoms, 15 k-points, bands at 10 k-points): 11 min on 16 vCPUs (Intel Xeon).", "Together these used 34 vCPU-hours."]}}